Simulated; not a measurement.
{"series": "Permittivity and gap: perovskite SrTiO₃ with n times 1 Si for Ti, in the lowest arrangement found, stress-free", "what_changes": "the share", "about": "These values are gathered from the members' own records, and the series may have further members that aren't given here. A pair of members is compared in the methods that have both. The methods disagree on it if two put it in opposite orders, each by more than any stated margin, and it's otherwise too close to tell if one is within that margin. Signs are counted likewise. A percentage is null where the mean size is within the margin. Agreement between methods doesn't show that they're right.", "quantities": [{"quantity": "1000 over the mean static permittivity", "methods_and_checks": [{"for": ["n = 0"], "about": "DFT in VASP at 0 K, in small ordered cells, from structures that the learned potential PET-MAD proposed. Each functional has its own relaxations. A ferroelectric cell's permittivity is that of one frozen domain. So a dopant or strain that makes it more polar can lower it here, and yet raise it at room temperature, by bringing the Curie point nearer. No such permittivity has a check against measurements. Of the checks against measurements that bear on such cells, r²SCAN+rVV10 passed 2 and missed 2, as the members' records say. Undoped SrTiO₃ is slightly ferroelectric here in r²SCAN+rVV10 and PBEsol, but not in the LDA, so a change that undoes this can raise its permittivity. The real crystal isn't polar even when cold, because of its ions' quantum motion, which is left out here."}, {"for": ["n = 1 in 8 formula units, Sr₈Ti₇SiO₂₄", "n = 1 in 4 formula units, Sr₄Ti₃SiO₁₂"], "about": "DFT in VASP at 0 K, in small ordered cells, from structures that the learned potential PET-MAD proposed. Each functional has its own relaxations. A ferroelectric cell's permittivity is that of one frozen domain. So a dopant or strain that makes it more polar can lower it here, and yet raise it at room temperature, by bringing the Curie point nearer. No such permittivity has a check against measurements. Of the checks against measurements that bear on such cells, r²SCAN+rVV10 passed 2 and missed 3, as the members' records say. It missed the check of changes with doping and alloying. A doped cell is one arrangement in one shape of cell, either of which can decide the sign of a change. Undoped SrTiO₃ is slightly ferroelectric here in r²SCAN+rVV10 and PBEsol, but not in the LDA, so a change that undoes this can raise its permittivity. The real crystal isn't polar even when cold, because of its ions' quantum motion, which is left out here."}], "members": [{"member": "n = 0", "note": "By formal charges, its ions' shifts give a polarisation in µC/cm² of 8.6 in r²SCAN+rVV10, 13.5 in PBEsol and 0 in the LDA. Its own record lists a doubt.", "r²SCAN+rVV10": 1.5, "PBEsol": 3.1, "LDA": 1.5}, {"member": "n = 1 in 8 formula units, Sr₈Ti₇SiO₂₄", "note": "Its own record lists a doubt.", "r²SCAN+rVV10": 3.0, "PBEsol": 1.5, "LDA": 5.0}, {"member": "n = 1 in 4 formula units, Sr₄Ti₃SiO₁₂", "r²SCAN+rVV10": 9.4, "PBEsol": 8.0, "LDA": 11.8}], "agreement": {"margin": 0.3, "all methods": {"on_each_member's_sign": {"agree": 3, "disagree": 0}, "on_each_pair's_order": {"agree": 2, "disagree": 1}}, "PBEsol against r²SCAN+rVV10": {"on_each_member's_sign": {"agree": 3, "disagree": 0}, "on_each_pair's_order": {"agree": 2, "disagree": 1}, "mean_difference": -0.433, "mean_absolute_difference_as_percent_of_the_mean_size": 32.4, "mean_absolute_difference_in_changes_between_members_as_percent_of_their_mean_size": 39.2}, "LDA against r²SCAN+rVV10": {"on_each_member's_sign": {"agree": 3, "disagree": 0}, "on_each_pair's_order": {"agree": 3, "disagree": 0}, "mean_difference": 1.47, "mean_absolute_difference_as_percent_of_the_mean_size": 31.7, "mean_absolute_difference_in_changes_between_members_as_percent_of_their_mean_size": 30.4}}}, {"quantity": "the permittivity between fields of ±1 MV/cm along the most polarisable axis", "methods_and_checks": [{"for": ["n = 0"], "about": "DFT in VASP at 0 K, in small ordered cells, from structures that the learned potential PET-MAD proposed. Each functional has its own relaxations. Of the checks against measurements that bear on such cells, r²SCAN+rVV10 passed none and missed 1, as the members' records say."}, {"for": ["n = 1 in 8 formula units, Sr₈Ti₇SiO₂₄", "n = 1 in 4 formula units, Sr₄Ti₃SiO₁₂"], "about": "DFT in VASP at 0 K, in small ordered cells, from structures that the learned potential PET-MAD proposed. Each functional has its own relaxations. Of the checks against measurements that bear on such cells, r²SCAN+rVV10 passed none and missed 1, as the members' records say. A doped cell is one arrangement in one shape of cell, either of which can decide the sign of a change."}], "members": [{"member": "n = 0", "note": "The field switches it in r²SCAN+rVV10 and PBEsol. Its own record lists a doubt.", "r²SCAN+rVV10": 239.0, "PBEsol": 267.0, "LDA": 195.0}, {"member": "n = 1 in 8 formula units, Sr₈Ti₇SiO₂₄", "note": "Its own record lists a doubt.", "r²SCAN+rVV10": 174.0, "PBEsol": 194.0, "LDA": 146.0}, {"member": "n = 1 in 4 formula units, Sr₄Ti₃SiO₁₂", "r²SCAN+rVV10": 102.0, "PBEsol": 112.0, "LDA": 85.2}], "agreement": {"margin": 5.8, "all methods": {"on_each_member's_sign": {"agree": 3, "disagree": 0}, "on_each_pair's_order": {"agree": 3, "disagree": 0}}, "PBEsol against r²SCAN+rVV10": {"on_each_member's_sign": {"agree": 3, "disagree": 0}, "on_each_pair's_order": {"agree": 3, "disagree": 0}, "mean_difference": 19.3, "mean_absolute_difference_as_percent_of_the_mean_size": 11.3, "mean_absolute_difference_in_changes_between_members_as_percent_of_their_mean_size": 13.1}, "LDA against r²SCAN+rVV10": {"on_each_member's_sign": {"agree": 3, "disagree": 0}, "on_each_pair's_order": {"agree": 3, "disagree": 0}, "mean_difference": -29.6, "mean_absolute_difference_as_percent_of_the_mean_size": 17.2, "mean_absolute_difference_in_changes_between_members_as_percent_of_their_mean_size": 19.9}}}, {"quantity": "the gap, in eV", "methods_and_checks": [{"for": ["n = 0"], "about": "DFT in VASP at 0 K, in small ordered cells, from structures that the learned potential PET-MAD proposed. Each functional has its own relaxations, but for the hybrids and any G₀W₀, which are on the r²SCAN+rVV10 structures. Of the checks against measurements that bear on such cells, HSE06 passed 1 and missed none, as the members' records say."}, {"for": ["n = 1 in 8 formula units, Sr₈Ti₇SiO₂₄", "n = 1 in 4 formula units, Sr₄Ti₃SiO₁₂"], "about": "DFT in VASP at 0 K, in small ordered cells, from structures that the learned potential PET-MAD proposed. Each functional has its own relaxations, but for the hybrids and any G₀W₀, which are on the r²SCAN+rVV10 structures. Of the checks against measurements that bear on such cells, HSE06 passed 1 and missed none, as the members' records say. A doped cell is one arrangement in one shape of cell, either of which can decide the sign of a change."}], "members": [{"member": "n = 0", "note": "Its own record lists a doubt.", "r²SCAN+rVV10": 2.38, "PBEsol": 2.12, "LDA": 1.98, "HSE06": 3.49, "dielectric-dependent hybrid": 3.42}, {"member": "n = 1 in 8 formula units, Sr₈Ti₇SiO₂₄", "note": "Its own record lists a doubt.", "r²SCAN+rVV10": 2.25, "PBEsol": 1.89, "LDA": 1.91, "HSE06": 3.36, "dielectric-dependent hybrid": 3.33}, {"member": "n = 1 in 4 formula units, Sr₄Ti₃SiO₁₂", "r²SCAN+rVV10": 2.24, "PBEsol": 1.91, "LDA": 1.95, "HSE06": 3.36, "dielectric-dependent hybrid": 3.41}], "agreement": {"margin": 0.02, "all methods": {"on_each_member's_sign": {"agree": 3, "disagree": 0}, "on_each_pair's_order": {"agree": 1, "disagree": 0, "too_close_to_tell": 2}}, "PBEsol against r²SCAN+rVV10": {"on_each_member's_sign": {"agree": 3, "disagree": 0}, "on_each_pair's_order": {"agree": 2, "disagree": 0, "too_close_to_tell": 1}, "mean_difference": -0.317, "mean_absolute_difference_as_percent_of_the_mean_size": 13.8, "mean_absolute_difference_in_changes_between_members_as_percent_of_their_mean_size": 71.4}, "LDA against r²SCAN+rVV10": {"on_each_member's_sign": {"agree": 3, "disagree": 0}, "on_each_pair's_order": {"agree": 2, "disagree": 0, "too_close_to_tell": 1}, "mean_difference": -0.343, "mean_absolute_difference_as_percent_of_the_mean_size": 15.0, "mean_absolute_difference_in_changes_between_members_as_percent_of_their_mean_size": 78.6}, "HSE06 against r²SCAN+rVV10": {"on_each_member's_sign": {"agree": 3, "disagree": 0}, "on_each_pair's_order": {"agree": 2, "disagree": 0, "too_close_to_tell": 1}, "mean_difference": 1.11, "mean_absolute_difference_as_percent_of_the_mean_size": 48.6, "mean_absolute_difference_in_changes_between_members_as_percent_of_their_mean_size": 7.1}, "dielectric-dependent hybrid against r²SCAN+rVV10": {"on_each_member's_sign": {"agree": 3, "disagree": 0}, "on_each_pair's_order": {"agree": 1, "disagree": 0, "too_close_to_tell": 2}, "mean_difference": 1.1, "mean_absolute_difference_as_percent_of_the_mean_size": 47.9, "mean_absolute_difference_in_changes_between_members_as_percent_of_their_mean_size": 92.9}}}]}